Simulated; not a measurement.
{"formula": "Mg3HfAu4", "space_group": "P4/mmm", "property": "magnetic moments under pressure", "method": {"name": "r²SCAN, from cells of slightly less and more volume with the shape and atoms relaxed, at 0 K", "program": "dft", "known_error": "In our tests of r²SCAN on three strongly magnetic metals, the net moment's fall with pressure was within 12% of the measured one in two of them, but three times too small in YFe₂, and in 29 crystals whose d ln m/d ln V was 1 or more, another meta-GGA found no magnetic order in half, and typically differed by a factor of two in the rest."}, "notes": ["The values leave out spin–orbit coupling.", "The remaining notes are on the crystal's structure and ground state.", "r²SCAN can give a metal moments that are too large, or that the real one lacks, and can choose the wrong order."], "caution": "The crystal's structure or ground state is in some doubt; see the notes after the results.", "structure": {"cell": {"a": 3.239, "c": 13.698}, "sites": [["Mg", "1a", 0, 0, 0], ["Mg", "2g", 0, 0, 0.242], ["Hf", "1b", 0, 0, 0.5], ["Au", "2h", 0.5, 0.5, 0.1205], ["Au", "2h", 0.5, 0.5, 0.3678]], "relaxed_in": "r²SCAN", "starting_structure": "a calculated one from the Alexandria database"}, "values": {"log_moment_slope_with_log_volume": -2.02, "hydrostatic_bulk_modulus_GPa": 99.3}, "ground_state": {"method": "r²SCAN", "program": "dft", "energy_above_hull_meV_per_atom": 24, "magnetic_order": "antiferromagnetic", "kind_of_order_is_decided_in_this_method": false}, "notes_on_the_results": {"notes": ["With 2% less and more volume (steps of 0.02 in ln V), and the shape and atoms relaxed, in the same magnetic order, the pressure changes by +2.09 and −1.88 GPa, which is a bulk modulus of 99.3 GPa. Each 1% of volume changes a by 0.36% and c by 0.28%.", "The integral of the spin density's size, which is 0.08 μB per atom, changes by +3.90% when squeezed and by −4.18% when stretched, so d ln m/d ln V is −2.02.", "The remaining notes are on the crystal's structure and ground state.", "The magnetic order is undecided, since the lowest states are too close to rank with confidence."]}, "run_times": {"this_property": ["r²SCAN relaxation in a fixed cell, 7 runs (16 atoms, 324 k-points, spin-polarised): from 27 s (1 step) to 93 s (4 steps) on 16 vCPUs, summing to 6.6 min."]}}